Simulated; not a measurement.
{"series": "on Si(100)-(2×1), with one H on each dimer atom: M(C₅H₅)(NMe₂)₃ binds at Si–H and loses NMe₂ as HNMe₂", "what_changes": "the central atom M", "about": "These values are gathered from the members' own records, and the series may have further members that aren't given here. A pair of members is compared in the methods that have both. The methods disagree on it if two put it in opposite orders, each by more than any stated margin, and it's otherwise too close to tell if one is within that margin. Signs are counted likewise. A percentage is null where the mean size is within the margin. Agreement between methods doesn't show that they're right.", "quantities": [{"quantity": "the barrier from the lowest earlier minimum on the surface to the saddle, in eV", "methods_and_checks": ["Plane-wave PAW DFT on slabs in the DFT code, with no zero-point terms. A learned potential proposed the structures, r²SCAN+rVV10 converged them, and any other method is a single point on those. This sort of step hasn't been checked against measurements. Where 17 of our saddles' energies from the gas were set against experiments, mostly for small molecules on silicon and metals, r²SCAN+rVV10 was off by 0.38 eV on average (70% of their mean size), and too low in 16. On the same structures the error was 0.30 eV (55%) in rev-vdW-DF2, 0.28 eV (51%) in RPBE. RPBE has no dispersion term, so can put a state that dispersion binds, as it does a large adsorbed molecule, far too high. The methods' agreement is therefore also counted without it."], "members": [{"member": "Hf", "r²SCAN+rVV10": 0.57, "HSE06-D3(BJ)": 0.53, "rev-vdW-DF2": 0.57, "RPBE": 0.76, "ωB97M-V": 0.78}, {"member": "Zr", "note": "Its own record lists a doubt.", "r²SCAN+rVV10": 0.54, "HSE06-D3(BJ)": 0.52, "rev-vdW-DF2": 0.55, "RPBE": 0.73, "ωB97M-V": 0.76}], "agreement": {"margin": 0.03, "all methods but RPBE": {"on_each_member's_sign": {"agree": 2, "disagree": 0}, "on_each_pair's_order": {"agree": 0, "disagree": 0, "too_close_to_tell": 1}}, "all methods": {"on_each_member's_sign": {"agree": 2, "disagree": 0}, "on_each_pair's_order": {"agree": 0, "disagree": 0, "too_close_to_tell": 1}}, "HSE06-D3(BJ) against r²SCAN+rVV10": {"on_each_member's_sign": {"agree": 2, "disagree": 0}, "on_each_pair's_order": {"agree": 0, "disagree": 0, "too_close_to_tell": 1}, "mean_difference": -0.03, "mean_absolute_difference_as_percent_of_the_mean_size": 5.4, "mean_absolute_difference_in_changes_between_members_as_percent_of_their_mean_size": null}, "rev-vdW-DF2 against r²SCAN+rVV10": {"on_each_member's_sign": {"agree": 2, "disagree": 0}, "on_each_pair's_order": {"agree": 0, "disagree": 0, "too_close_to_tell": 1}, "mean_difference": 0.005, "mean_absolute_difference_as_percent_of_the_mean_size": 0.9, "mean_absolute_difference_in_changes_between_members_as_percent_of_their_mean_size": null}, "ωB97M-V against r²SCAN+rVV10": {"on_each_member's_sign": {"agree": 2, "disagree": 0}, "on_each_pair's_order": {"agree": 0, "disagree": 0, "too_close_to_tell": 1}, "mean_difference": 0.215, "mean_absolute_difference_as_percent_of_the_mean_size": 38.7, "mean_absolute_difference_in_changes_between_members_as_percent_of_their_mean_size": null}, "RPBE against r²SCAN+rVV10": {"on_each_member's_sign": {"agree": 2, "disagree": 0}, "on_each_pair's_order": {"agree": 0, "disagree": 0, "too_close_to_tell": 1}, "mean_difference": 0.19, "mean_absolute_difference_as_percent_of_the_mean_size": 34.2, "mean_absolute_difference_in_changes_between_members_as_percent_of_their_mean_size": null}}}, {"quantity": "the largest rise on the whole way from the reactants to the products, any desorption included, in eV", "methods_and_checks": ["Plane-wave PAW DFT on slabs in the DFT code, with no zero-point terms. A learned potential proposed the structures, r²SCAN+rVV10 converged them, and any other method is a single point on those. This sort of step hasn't been checked against measurements. Where 17 of our saddles' energies from the gas were set against experiments, mostly for small molecules on silicon and metals, r²SCAN+rVV10 was off by 0.38 eV on average (70% of their mean size), and too low in 16. On the same structures the error was 0.30 eV (55%) in rev-vdW-DF2, 0.28 eV (51%) in RPBE. RPBE has no dispersion term, so can put a state that dispersion binds, as it does a large adsorbed molecule, far too high. The methods' agreement is therefore also counted without it."], "members": [{"member": "Hf", "r²SCAN+rVV10": 0.57, "HSE06-D3(BJ)": 0.53, "rev-vdW-DF2": 0.57, "RPBE": 1.46, "ωB97M-V": 0.78}, {"member": "Zr", "note": "Its own record lists a doubt.", "r²SCAN+rVV10": 0.54, "HSE06-D3(BJ)": 0.52, "rev-vdW-DF2": 0.55, "RPBE": 1.34, "ωB97M-V": 0.76}], "agreement": {"margin": 0.03, "all methods but RPBE": {"on_each_member's_sign": {"agree": 2, "disagree": 0}, "on_each_pair's_order": {"agree": 0, "disagree": 0, "too_close_to_tell": 1}}, "all methods": {"on_each_member's_sign": {"agree": 2, "disagree": 0}, "on_each_pair's_order": {"agree": 0, "disagree": 0, "too_close_to_tell": 1}}, "HSE06-D3(BJ) against r²SCAN+rVV10": {"on_each_member's_sign": {"agree": 2, "disagree": 0}, "on_each_pair's_order": {"agree": 0, "disagree": 0, "too_close_to_tell": 1}, "mean_difference": -0.03, "mean_absolute_difference_as_percent_of_the_mean_size": 5.4, "mean_absolute_difference_in_changes_between_members_as_percent_of_their_mean_size": null}, "rev-vdW-DF2 against r²SCAN+rVV10": {"on_each_member's_sign": {"agree": 2, "disagree": 0}, "on_each_pair's_order": {"agree": 0, "disagree": 0, "too_close_to_tell": 1}, "mean_difference": 0.005, "mean_absolute_difference_as_percent_of_the_mean_size": 0.9, "mean_absolute_difference_in_changes_between_members_as_percent_of_their_mean_size": null}, "ωB97M-V against r²SCAN+rVV10": {"on_each_member's_sign": {"agree": 2, "disagree": 0}, "on_each_pair's_order": {"agree": 0, "disagree": 0, "too_close_to_tell": 1}, "mean_difference": 0.215, "mean_absolute_difference_as_percent_of_the_mean_size": 38.7, "mean_absolute_difference_in_changes_between_members_as_percent_of_their_mean_size": null}, "RPBE against r²SCAN+rVV10": {"on_each_member's_sign": {"agree": 2, "disagree": 0}, "on_each_pair's_order": {"agree": 0, "disagree": 0, "too_close_to_tell": 1}, "mean_difference": 0.845, "mean_absolute_difference_as_percent_of_the_mean_size": 152.3, "mean_absolute_difference_in_changes_between_members_as_percent_of_their_mean_size": null}}}, {"quantity": "the saddle's energy from the gas, in eV", "methods_and_checks": ["Plane-wave PAW DFT on slabs in the DFT code, with no zero-point terms. A learned potential proposed the structures, r²SCAN+rVV10 converged them, and any other method is a single point on those. This sort of step hasn't been checked against measurements. Where 17 of our saddles' energies from the gas were set against experiments, mostly for small molecules on silicon and metals, r²SCAN+rVV10 was off by 0.38 eV on average (70% of their mean size), and too low in 16. On the same structures the error was 0.30 eV (55%) in rev-vdW-DF2, 0.28 eV (51%) in RPBE. RPBE has no dispersion term, so can put a state that dispersion binds, as it does a large adsorbed molecule, far too high. The methods' agreement is therefore also counted without it."], "members": [{"member": "Hf", "r²SCAN+rVV10": -0.09, "HSE06-D3(BJ)": -0.27, "rev-vdW-DF2": -0.07, "RPBE": 1.28, "ωB97M-V": -0.03}, {"member": "Zr", "note": "Its own record lists a doubt.", "r²SCAN+rVV10": -0.13, "HSE06-D3(BJ)": -0.3, "rev-vdW-DF2": -0.1, "RPBE": 1.24, "ωB97M-V": -0.05}], "agreement": {"margin": 0.03, "all methods but RPBE": {"on_each_member's_sign": {"agree": 1, "disagree": 0, "too_close_to_tell": 1}, "on_each_pair's_order": {"agree": 0, "disagree": 0, "too_close_to_tell": 1}}, "all methods": {"on_each_member's_sign": {"agree": 0, "disagree": 2}, "on_each_pair's_order": {"agree": 0, "disagree": 0, "too_close_to_tell": 1}}, "HSE06-D3(BJ) against r²SCAN+rVV10": {"on_each_member's_sign": {"agree": 2, "disagree": 0}, "on_each_pair's_order": {"agree": 0, "disagree": 0, "too_close_to_tell": 1}, "mean_difference": -0.175, "mean_absolute_difference_as_percent_of_the_mean_size": 159.1, "mean_absolute_difference_in_changes_between_members_as_percent_of_their_mean_size": 25.0}, "rev-vdW-DF2 against r²SCAN+rVV10": {"on_each_member's_sign": {"agree": 2, "disagree": 0}, "on_each_pair's_order": {"agree": 0, "disagree": 0, "too_close_to_tell": 1}, "mean_difference": 0.025, "mean_absolute_difference_as_percent_of_the_mean_size": 22.7, "mean_absolute_difference_in_changes_between_members_as_percent_of_their_mean_size": 25.0}, "ωB97M-V against r²SCAN+rVV10": {"on_each_member's_sign": {"agree": 1, "disagree": 0, "too_close_to_tell": 1}, "on_each_pair's_order": {"agree": 0, "disagree": 0, "too_close_to_tell": 1}, "mean_difference": 0.07, "mean_absolute_difference_as_percent_of_the_mean_size": 63.6, "mean_absolute_difference_in_changes_between_members_as_percent_of_their_mean_size": 50.0}, "RPBE against r²SCAN+rVV10": {"on_each_member's_sign": {"agree": 0, "disagree": 2}, "on_each_pair's_order": {"agree": 1, "disagree": 0}, "mean_difference": 1.37, "mean_absolute_difference_as_percent_of_the_mean_size": 1245.5, "mean_absolute_difference_in_changes_between_members_as_percent_of_their_mean_size": 0.0}}}, {"quantity": "the adsorption energy, in eV", "methods_and_checks": ["Plane-wave PAW DFT on slabs in the DFT code, with no zero-point terms. A learned potential proposed the structures, r²SCAN+rVV10 converged them, and any other method is a single point on those. This sort of step hasn't been checked against measurements. Where 17 of our saddles' energies from the gas were set against experiments, mostly for small molecules on silicon and metals, r²SCAN+rVV10 was off by 0.38 eV on average (70% of their mean size), and too low in 16. On the same structures the error was 0.30 eV (55%) in rev-vdW-DF2, 0.28 eV (51%) in RPBE. RPBE has no dispersion term, so can put a state that dispersion binds, as it does a large adsorbed molecule, far too high. The methods' agreement is therefore also counted without it."], "members": [{"member": "Hf", "r²SCAN+rVV10": -0.66, "HSE06-D3(BJ)": -0.81, "rev-vdW-DF2": -0.64, "RPBE": 0.52, "ωB97M-V": -0.81}, {"member": "Zr", "note": "Its own record lists a doubt.", "r²SCAN+rVV10": -0.67, "HSE06-D3(BJ)": -0.81, "rev-vdW-DF2": -0.65, "RPBE": 0.51, "ωB97M-V": -0.81}], "agreement": {"margin": 0.03, "all methods but RPBE": {"on_each_member's_sign": {"agree": 2, "disagree": 0}, "on_each_pair's_order": {"agree": 0, "disagree": 0, "too_close_to_tell": 1}}, "all methods": {"on_each_member's_sign": {"agree": 0, "disagree": 2}, "on_each_pair's_order": {"agree": 0, "disagree": 0, "too_close_to_tell": 1}}, "HSE06-D3(BJ) against r²SCAN+rVV10": {"on_each_member's_sign": {"agree": 2, "disagree": 0}, "on_each_pair's_order": {"agree": 0, "disagree": 0, "too_close_to_tell": 1}, "mean_difference": -0.145, "mean_absolute_difference_as_percent_of_the_mean_size": 21.8, "mean_absolute_difference_in_changes_between_members_as_percent_of_their_mean_size": null}, "rev-vdW-DF2 against r²SCAN+rVV10": {"on_each_member's_sign": {"agree": 2, "disagree": 0}, "on_each_pair's_order": {"agree": 0, "disagree": 0, "too_close_to_tell": 1}, "mean_difference": 0.02, "mean_absolute_difference_as_percent_of_the_mean_size": 3.0, "mean_absolute_difference_in_changes_between_members_as_percent_of_their_mean_size": null}, "ωB97M-V against r²SCAN+rVV10": {"on_each_member's_sign": {"agree": 2, "disagree": 0}, "on_each_pair's_order": {"agree": 0, "disagree": 0, "too_close_to_tell": 1}, "mean_difference": -0.145, "mean_absolute_difference_as_percent_of_the_mean_size": 21.8, "mean_absolute_difference_in_changes_between_members_as_percent_of_their_mean_size": null}, "RPBE against r²SCAN+rVV10": {"on_each_member's_sign": {"agree": 0, "disagree": 2}, "on_each_pair's_order": {"agree": 0, "disagree": 0, "too_close_to_tell": 1}, "mean_difference": 1.18, "mean_absolute_difference_as_percent_of_the_mean_size": 177.4, "mean_absolute_difference_in_changes_between_members_as_percent_of_their_mean_size": null}}}, {"quantity": "the reaction energy, in eV", "methods_and_checks": ["Plane-wave PAW DFT on slabs in the DFT code, with no zero-point terms. A learned potential proposed the structures, r²SCAN+rVV10 converged them, and any other method is a single point on those. This sort of step hasn't been checked against measurements. Where 17 of our saddles' energies from the gas were set against experiments, mostly for small molecules on silicon and metals, r²SCAN+rVV10 was off by 0.38 eV on average (70% of their mean size), and too low in 16. On the same structures the error was 0.30 eV (55%) in rev-vdW-DF2, 0.28 eV (51%) in RPBE. RPBE has no dispersion term, so can put a state that dispersion binds, as it does a large adsorbed molecule, far too high. The methods' agreement is therefore also counted without it."], "members": [{"member": "Hf", "r²SCAN+rVV10": -0.18, "HSE06-D3(BJ)": -0.53, "rev-vdW-DF2": -0.18, "RPBE": 0.7, "ωB97M-V": -0.34}, {"member": "Zr", "note": "Its own record lists a doubt.", "r²SCAN+rVV10": -0.24, "HSE06-D3(BJ)": -0.57, "rev-vdW-DF2": -0.22, "RPBE": 0.68, "ωB97M-V": -0.38}], "agreement": {"margin": 0.03, "all methods but RPBE": {"on_each_member's_sign": {"agree": 2, "disagree": 0}, "on_each_pair's_order": {"agree": 1, "disagree": 0}}, "all methods": {"on_each_member's_sign": {"agree": 0, "disagree": 2}, "on_each_pair's_order": {"agree": 0, "disagree": 0, "too_close_to_tell": 1}}, "HSE06-D3(BJ) against r²SCAN+rVV10": {"on_each_member's_sign": {"agree": 2, "disagree": 0}, "on_each_pair's_order": {"agree": 1, "disagree": 0}, "mean_difference": -0.34, "mean_absolute_difference_as_percent_of_the_mean_size": 161.9, "mean_absolute_difference_in_changes_between_members_as_percent_of_their_mean_size": 33.3}, "rev-vdW-DF2 against r²SCAN+rVV10": {"on_each_member's_sign": {"agree": 2, "disagree": 0}, "on_each_pair's_order": {"agree": 1, "disagree": 0}, "mean_difference": 0.01, "mean_absolute_difference_as_percent_of_the_mean_size": 4.8, "mean_absolute_difference_in_changes_between_members_as_percent_of_their_mean_size": 33.3}, "ωB97M-V against r²SCAN+rVV10": {"on_each_member's_sign": {"agree": 2, "disagree": 0}, "on_each_pair's_order": {"agree": 1, "disagree": 0}, "mean_difference": -0.15, "mean_absolute_difference_as_percent_of_the_mean_size": 71.4, "mean_absolute_difference_in_changes_between_members_as_percent_of_their_mean_size": 33.3}, "RPBE against r²SCAN+rVV10": {"on_each_member's_sign": {"agree": 0, "disagree": 2}, "on_each_pair's_order": {"agree": 0, "disagree": 0, "too_close_to_tell": 1}, "mean_difference": 0.9, "mean_absolute_difference_as_percent_of_the_mean_size": 428.6, "mean_absolute_difference_in_changes_between_members_as_percent_of_their_mean_size": 66.7}}}]}